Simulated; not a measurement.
{"formula": "K(H2SO4)(HSO4)", "space_group": "P2_1/c", "property": "spin–orbit splittings at the band edges", "method": {"name": "r²SCAN with spin–orbit coupling", "program": "dft", "known_error": "In our tests on 11 semiconductors with no atom heavier than tellurium, r²SCAN's split-off energies were typically 5% under the measured ones (in Carrier and Wei, arXiv:cond-mat/0403409), while its gaps are usually too narrow, and its spin splittings have had only one test against measurement (Sakano et al., arXiv:1205.3005)."}, "notes": ["The bands, and so the gap, were made self-consistent with spin–orbit coupling, with no atom moved.", "The crystal has an inversion, which with time reversal keeps every level twofold, so no band's spins are split.", "Coordinates of k are in the reciprocal axes of the conventional cell.", "The remaining notes are on the crystal's structure and ground state.", "The gap in r²SCAN is typically 20 to 30% too narrow, by our tests."], "structure": {"cell": {"a": 7.663, "b": 11.45, "c": 8.61, "beta": 112.01}, "sites": [["K", "4e", 0.1435, 0.2485, 0.0546], ["H", "4e", 0.2306, 0.5817, 0.4936], ["H", "4e", 0.2528, 0.62, 0.8496], ["H", "4e", 0.3537, 0.5703, 0.2026], ["S", "4e", 0.065, 0.4995, 0.2627], ["S", "4e", 0.4295, 0.7092, 0.0711], ["O", "4e", 0.0375, 0.6109, 0.755], ["O", "4e", 0.0506, 0.1032, 0.2741], ["O", "4e", 0.1923, 0.5006, 0.4552], ["O", "4e", 0.1914, 0.0074, 0.6698], ["O", "4e", 0.2608, 0.7237, 0.5466], ["O", "4e", 0.3992, 0.2281, 0.8961], ["O", "4e", 0.3932, 0.6318, 0.9154], ["O", "4e", 0.4674, 0.6245, 0.2186]], "relaxed_in": "r²SCAN", "starting_structure": "a calculated one from the Materials Project"}, "values": {"r²SCAN_gap_without_the_coupling_eV": 6.54, "r²SCAN_gap_with_the_coupling_eV": 6.54, "valence_top_at": "zone-boundary point k = (0.5, 0, 0)", "conduction_bottom_at": "Γ", "valence_spin_splitting_meV": 0, "valence_spin_splitting_coefficient_α_eV_Å": 0, "conduction_spin_splitting_meV": 0, "conduction_spin_splitting_coefficient_α_eV_Å": 0}, "ground_state": {"method": "r²SCAN", "program": "dft", "energy_above_hull_meV_per_atom": 0, "magnetic_order": "none"}, "notes_on_the_results": {"notes": ["Without the coupling, neither edge is a threefold level that lies clear of the other bands, so no split-off energy is given."]}, "run_times": {"this_property": ["r²SCAN+SOC single point with band energies (56 atoms, 20 k-points, with a search for the band edges over many further k-points): 55 s on 16 vCPUs (AMD EPYC)."]}}